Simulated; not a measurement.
{"formula": "BaTeS3", "space_group": "Pnma", "property": "thermal expansion", "method": {"name": "the quasi-harmonic approximation to first order (Grüneisen's relation), by finite displacements in r²SCAN+rVV10", "program": "The DFT code for the forces and stresses, with our own scripts for the phonons and their sums", "known_error": "In our test of r²SCAN on 31 insulators without moments, mostly simple and all bonded in three dimensions, the mean coefficient near 300 K was typically 9% from the measured one, and nine in ten were within 20%, while the seven whose axes were compared, all uniaxial, were typically 1 × 10⁻⁶/K off along an axis and 4 at worst, which a crystal that expands more may exceed."}, "notes": ["The phonons are frozen waves at 4 special wavevectors, in supercells of up to 40 atoms, with the crystal pulled and pushed by up to 0.8%.", "The modes and the stiffness are kept as at 0 K, so above 300 K a real crystal's coefficient usually rises further than these do.", "The full quasi-harmonic approximation, which lets the crystal soften as it swells, tends to overshoot in insulators. Here the full approximation takes each frequency as a straight line in the strain. In our test on seven cubic crystals, a fifth to a third of its rise over the first-order value came from that simplification.", "The listed modes are at the volume of 0 K, and their Grüneisen parameters are for pressure from all sides. A single mode's is less sure than a group's, above all at a low frequency.", "Left out are defects, melting and other changes of phase, and any anharmonicity beyond the modes' shift with strain.", "A mean coefficient is over the directions, and at one temperature unless a range is named. The bulk moduli are Reuss's bound. Those at 0 and 300 K are the static lattice's at those temperatures' volumes, so they have only the softening that comes from swelling. The modes are grouped by frequency, and their Grüneisen parameters are weighted by heat capacity. Those, the thermal pressures and any compliances are at the volume of 0 K with zero-point motion, and the mean coefficient is the thermal pressure over three times the modulus there.", "Wavevectors q are in the reciprocal axes of the conventional cell.", "The values leave out spin–orbit coupling.", "The remaining notes are on the crystal's structure and ground state.", "The gap in r²SCAN+rVV10 is typically 20 to 30% too narrow, by our tests."], "caution": "Some of these results are doubtful; see the notes after them.", "values": {"mean_linear_expansion_at_300_K_1e-6_per_K": 20, "expansion_by_axis_at_300_K_1e-6_per_K": {"a": 30, "b": 17.5, "c": 13.0}, "thermal_pressure_by_axis_at_300_K_MPa_per_K": {"a": 1.9, "b": 1.9, "c": 1.8}, "compliances_at_0_K_per_TPa": {"S11": 31.8, "S22": 15.8, "S33": 27.9, "S12": -1.85, "S13": -14.2, "S23": -5.15}, "mean_linear_expansion_by_temperature_1e-6_per_K": {"100 K": 17.2, "200 K": 19.7, "300 K": 20, "400 K": 20, "500 K": 21, "700 K": null, "1000 K": null, "1300 K": null}, "mean_linear_expansion_from_300_to_1000_K_1e-6_per_K": null, "fully_quasi_harmonic_expansion_at_300_K_1e-6_per_K": 23, "mean_gruneisen_parameter_at_300_K": 1.34, "mean_frequency_by_third_of_the_modes_cm-1": {"lowest": 61, "middle": 130, "highest": 287}, "gruneisen_parameter_by_third_of_the_modes": {"lowest": 1.9, "middle": 1.6, "highest": 0.3}, "part_of_mean_expansion_by_third_of_the_modes_1e-6_per_K": {"lowest": 10.1, "middle": 8.5, "highest": 1.6}, "thermal_pressure_at_300_K_MPa_per_K": 1.8, "zero_point_swelling_percent_of_volume": 0.44, "volume_at_300_K_Å3_per_atom": 28.76, "density_at_300_K_g_per_cm3": 4.17, "static_bulk_modulus_GPa": 31, "bulk_modulus_at_0_K_GPa": 30, "bulk_modulus_at_300_K_GPa": 28, "heat_capacity_at_constant_pressure_at_300_K_J_per_K_mol_atoms": 23.9, "specific_heat_at_300_K_J_per_g_K": 0.331, "calculated_wavevectors": [{"at": "q = (0, 0, 1/2)", "percent_of_zone": 25.0, "modes_as_cm-1_and_gruneisen_parameter": [[27, 2.2], [27, 2.2], [35, 1.5], [35, 1.5], [47, 3.9], [47, 3.9], [51, 2.1], [51, 2.1], [61, 1.6], [61, 1.6], [64, 3.1], [64, 3.1], [68, 1.4], [68, 1.4], [74, 1.1], [74, 1.1], [76, 1.5], [76, 1.5], [83, 1.4], [83, 1.4], [86, 2.3], [86, 2.3], [96, 1.3], [96, 1.3], [98, 2.2], [98, 2.2], [113, 1.7], [113, 1.7], [121, 2.1], [121, 2.1], [131, 1.9], [131, 1.9], [137, 1.4], [137, 1.4], [168, 0.7], [168, 0.7], [170, 1.79], [170, 1.79], [175, 0.94], [175, 0.94], [181, 0.96], [181, 0.96], [184, 0.95], [184, 0.95], [190, 0.4], [190, 0.4], [221, 0.61], [221, 0.61], [321, 0.03], [321, 0.03], [334, -0.1], [334, -0.1], [335, 0.12], [335, 0.12], [360, -0.04], [360, -0.04], [365, 0.1], [365, 0.1], [368, 0.14], [368, 0.14]]}, {"at": "q = (1/2, 0, 1/2)", "percent_of_zone": 25.0, "modes_as_cm-1_and_gruneisen_parameter": [[37, 4.5], [37, 4.5], [38, 1.6], [38, 1.6], [43, 3.7], [43, 3.7], [45, 1.3], [45, 1.3], [63, 2.5], [63, 2.5], [64, 1.1], [64, 1.1], [75, 1.3], [75, 1.3], [78, 2.1], [78, 2.1], [81, 1.9], [81, 1.9], [81, 1.2], [81, 1.2], [85, 2.2], [85, 2.2], [95, 1.8], [95, 1.8], [95, 2.5], [95, 2.5], [98, 1.9], [98, 1.9], [124, 1.6], [124, 1.6], [130, 1.7], [130, 1.7], [145, 1.8], [145, 1.8], [148, 1.9], [148, 1.9], [168, 0.6], [168, 0.6], [176, 0.94], [176, 0.94], [183, 0.98], [183, 0.98], [183, 1.01], [183, 1.01], [221, 0.67], [221, 0.67], [222, 0.69], [222, 0.69], [326, 0.07], [326, 0.07], [329, 0.06], [329, 0.06], [342, -0.05], [342, -0.05], [342, -0.07], [342, -0.07], [368, 0.12], [368, 0.12], [369, 0.11], [369, 0.11]]}, {"at": "q = (0, 1/2, 1/2)", "percent_of_zone": 25.0, "modes_as_cm-1_and_gruneisen_parameter": [[38, 2.4], [38, 2.4], [43, 1.8], [43, 1.8], [54, 1.2], [54, 1.2], [56, 2.3], [56, 2.3], [57, 2.0], [57, 2.0], [64, 1.5], [64, 1.5], [70, 1.2], [70, 1.2], [79, 2.1], [79, 2.1], [82, 1.6], [82, 1.6], [85, 1.6], [85, 1.6], [90, 2.1], [90, 2.1], [99, 1.3], [99, 1.3], [111, 1.9], [111, 1.9], [120, 2.2], [120, 2.2], [129, 1.8], [129, 1.8], [137, 2.0], [137, 2.0], [149, 1.6], [149, 1.6], [160, 0.7], [160, 0.7], [163, 1.4], [163, 1.4], [170, 1.14], [170, 1.14], [177, 1.07], [177, 1.07], [181, 0.47], [181, 0.47], [190, 0.62], [190, 0.62], [214, 0.61], [214, 0.61], [325, -0.11], [325, -0.11], [336, 0.03], [336, 0.03], [344, 0.14], [344, 0.14], [359, -0.02], [359, -0.02], [359, 0.05], [359, 0.05], [369, 0.15], [369, 0.15]]}, {"at": "q = (1/2, 1/2, 1/2)", "percent_of_zone": 25.0, "modes_as_cm-1_and_gruneisen_parameter": [[44, 1.1], [44, 1.1], [44, 1.1], [44, 1.1], [53, 2.0], [53, 2.0], [53, 2.0], [53, 2.0], [65, 1.9], [65, 1.9], [65, 1.9], [65, 1.9], [74, 1.9], [74, 1.9], [74, 1.9], [74, 1.9], [82, 1.7], [82, 1.7], [82, 1.7], [82, 1.7], [92, 2.1], [92, 2.1], [92, 2.1], [92, 2.1], [110, 1.9], [110, 1.9], [110, 1.9], [110, 1.9], [143, 1.8], [143, 1.8], [143, 1.8], [143, 1.8], [149, 1.6], [149, 1.6], [149, 1.6], [149, 1.6], [165, 0.9], [165, 0.9], [165, 0.9], [165, 0.9], [182, 0.83], [182, 0.83], [182, 0.83], [182, 0.83], [209, 0.6], [209, 0.6], [209, 0.6], [209, 0.6], [332, -0.04], [332, -0.04], [332, -0.04], [332, -0.04], [352, 0.13], [352, 0.13], [352, 0.13], [352, 0.13], [362, 0.02], [362, 0.02], [362, 0.02], [362, 0.02]]}]}, "structure": {"cell": {"a": 7.435, "b": 6.912, "c": 10.981}, "sites": [["Ba", "4c", 0.245, 0.25, 0.0869], ["Te", "4c", 0.4767, 0.25, 0.7552], ["S", "4c", 0.1309, 0.25, 0.5556], ["S", "8d", 0.1232, 0.514, 0.8416]], "relaxed_in": "r²SCAN+rVV10", "starting_structure": "a calculated one from the Materials Project"}, "ground_state": {"method": "r²SCAN+rVV10", "program": "dft", "energy_above_hull_meV_per_atom": 0, "magnetic_order": "none"}, "notes_on_the_results": {"notes": ["As a check, a set that samples the zone more coarsely (one special wavevector, in a supercell of 40 atoms) gives a mean coefficient of 19.5 × 10⁻⁶/K and a mean Grüneisen parameter of 1.30, both at 300 K. Along an axis the two sets' coefficients differ by up to 1.5 × 10⁻⁶/K. Both sets were chosen by the learned potentials PET-OMAD and PET-MAD, which give 20.3 and 24.3 × 10⁻⁶/K for the mean coefficient at 300 K, on structures that the potentials relaxed and DFT didn't.", "By 700 K its length along an axis has changed by over 1.7%, beyond which this first-order theory isn't trusted. At face value, and if the crystal stays solid, its mean coefficients in 10⁻⁶/K are 20.7 at 700 K, 20.7 at 1000 K, 20.7 at 1300 K and an average of 20.6 from 300 to 1000 K, none of which is counted as a result.", "In the coarser set of wavevectors, the Grüneisen parameters of the groups of modes differ by up to 0.14, and their mean frequencies by up to 3%.", "Modes with a negative Grüneisen parameter cancel under 1% of what the rest adds to the mean coefficient. In the coarser set that share is 0%.", "In DFT the crystal has no imaginary mode at the wavevectors that were calculated for these numbers, near the volume that zero-point motion gives it. It is stable throughout the zone in the learned potentials PET-OMAD, PET-MAD and PET-OMat, on structures that the potentials relaxed and DFT didn't.", "A separate calculation of its harmonic spectrum, by frozen waves, found no imaginary mode at its own wavevectors."]}, "run_times": {"this_property": ["The learned potential PET-OMAD, relaxation, and quasi-harmonic phonons in supercells (20-atom unit cell): 2.9 min on 4 vCPUs (AMD EPYC).", "The learned potential PET-MAD, relaxation, and quasi-harmonic phonons in supercells (20-atom unit cell): 4.0 min on 4 vCPUs (AMD EPYC).", "The learned potential PET-OMat, relaxation, and quasi-harmonic phonons in supercells (20-atom unit cell): 3.0 min on 4 vCPUs (AMD EPYC).", "r²SCAN+rVV10 single point, 34 runs (20 atoms, 36 k-points): 13 to 40 s each on 4 vCPUs (Intel Xeon), summing to 13 min.", "r²SCAN+rVV10 single point, 252 runs (40 atoms): from 12 s (18 k-points) to 90 s (30 k-points) on 16 vCPUs, summing to 2.8 h.", "Together these used 46 vCPU-hours."]}}